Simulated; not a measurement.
{"formula": "Gd2OSe2", "space_group": "Pnma", "property": "effective masses", "method": {"name": "r²SCAN without spin–orbit coupling or phonons, as the bare bands' conductivity masses, averaged over each edge's carriers at 300 K", "program": "The DFT code and BoltzTraP2 26.3.1", "known_error": "We have no test on magnets, whose masses depend strongly on the functional."}, "notes": ["A carrier's mass is the harmonic mean over directions.", "The distance to the next band is the least at one k-point, among the states within 0.1 eV of the edge.", "Spin–orbit coupling on its heavy atoms can change the masses markedly.", "The moments are held in their order, which a real crystal may have lost at 300 K. Another order, even of nearly the same energy, can halve or double a heavy mass.", "Values are capped at 50 mₑ. A heavier mass is only rough, and the interpolation's noise can make it far too light.", "The remaining notes are on the crystal's structure and ground state.", "The gap in r²SCAN is typically 20 to 30% too narrow, by our tests.", "r²SCAN can choose the wrong magnetic order, or give one to a crystal that really has none."], "values": {"electron_mass_mₑ": 0.7, "electron_masses_by_direction_mₑ": {"along b": 0.32, "along c": 0.86, "along a": "over 50"}, "electron_density_of_states_mass_mₑ": 1.1, "effective_density_of_conduction_states_at_300_K_per_cm3": 2.8e+19, "conduction_bottom_at": "Γ", "distance_to_the_next_conduction_band_of_its_spin_eV": 0.19, "hole_mass_mₑ": 1.3, "hole_masses_by_direction_mₑ": {"along a": 0.86, "along c": 1.3, "along b": 2.5}, "hole_density_of_states_mass_mₑ": 1.3, "effective_density_of_valence_states_at_300_K_per_cm3": 3.6e+19, "valence_top_at": "Γ", "distance_to_the_next_valence_band_of_its_spin_eV": 0.13}, "structure": {"cell": {"a": 16.209, "b": 3.962, "c": 7.074}, "sites": [["Gd", "4c", 0.0387, 0.25, 0.198], ["Gd", "4c", 0.1609, 0.25, 0.7593], ["O", "4c", 0.0304, 0.25, 0.8726], ["Se", "4c", 0.3196, 0.25, 0.5513], ["Se", "4c", 0.4012, 0.25, 0.0116]], "relaxed_in": "r²SCAN", "starting_structure": "a measured one from the Crystallography Open Database"}, "ground_state": {"method": "r²SCAN", "program": "dft", "energy_above_hull_meV_per_atom": 0, "magnetic_order": "antiferromagnetic"}, "notes_on_the_results": {"notes": ["Electrons, whose edge lies at Γ: 0.32 mₑ along b, 0.86 along c and 71 along a, with a harmonic mean of 0.70. Their density-of-states mass, with all bands and valleys, is 1.07 mₑ. At the edge's own wavevector, the next band of its spin lies 0.26 eV higher. Among the states within 0.1 eV of the edge, that vertical distance falls to about 0.19 eV.", "The remaining notes are on the crystal's structure and ground state.", "An estimate puts this formula's other structure higher. It rests on a stored DFT result in the DFT code's r²SCAN+rVV10, shifted by a fit to the scale of the DFT code's r²SCAN. Only the shift depends on a structure that a learned potential relaxed."]}, "run_times": {"this_property": ["r²SCAN single point with band energies, 6 runs (20 atoms, 100 k-points, spin-polarised): from 32 s (bands at 6 k-points) to 2.5 min (bands at 320 k-points) on 16 vCPUs (AMD EPYC), summing to 9.3 min.", "BoltzTraP2, band interpolation and Boltzmann transport (20 atoms, 14 bands, 400 irreducible k-points): 25 s on 4 vCPUs (AMD EPYC).", "Together these used 2.5 vCPU-hours."]}}